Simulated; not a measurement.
{"formula": "Ba2LaPtO6", "space_group": "Fm-3m", "property": "magnetic ground state among collinear orders", "method": {"name": "r²SCAN", "program": "dft", "known_error": "On oxides and halides that come out as metals without a U in our tests, it told rightly whether a magnet has a net moment or is an antiferromagnet in 25 of 44, and gave moments to 32 of 38 that have no magnetic order. Its competing phases and elements may have used one too. Put on one zero, their energies agreed within 0.13 meV per atom in nine of ten, but about one magnetic run in fifty ended in another state."}, "notes": ["The moments are spins alone, and a site's is that within a sphere whose radius is about 0.4 of its atom's shortest bond.", "The values with spin–orbit coupling rest on a further run, with no atom moved and the spins started along c. All the others leave it out.", "Without a U, r²SCAN can turn an insulating oxide or halide with moments into a metal.", "The magnetic orders were compared without spin–orbit coupling, which is strong on Pt, and can change which is lowest.", "r²SCAN can give a metal moments that are too large, or that the real one lacks, and can choose the wrong order."], "caution": "Some of these results are doubtful; see the notes after them.", "values": {"magnetic_order": "ferromagnetic", "kind_of_order_is_decided_in_this_method": true, "net_moment_μB_per_formula_unit": 1.0, "magnetisation_T": 0.074, "site_moments_μB": {"Pt": 0.36, "O": 0.08}, "spin_polarisation_at_fermi_level_percent": -99, "whole_band_gap_of_the_insulating_spin_eV": 3.1, "with_spin_orbit": {"sizes_of_spin_moments_μB": {"Pt": 0.18}, "net_spin_moment_μB_per_formula_unit": 0.49}, "without_it_on_the_same_k_points": {"sizes_of_spin_moments_μB": {"Pt": 0.36}, "net_spin_moment_μB_per_formula_unit": 1.0}, "list_of_orders": [{"order": "parallel spins", "energy_meV_per_magnetic_atom": 0}, {"order": "spins opposed in 1/4 of the Pt–Pt pairs at 6.07 Å", "energy_meV_per_magnetic_atom": 14.8}, {"order": "spins opposed in half of the Pt–Pt pairs at 6.07 Å", "energy_meV_per_magnetic_atom": 22}, {"order": "spins opposed in 2/3 of the Pt–Pt pairs at 6.07 Å (0.2 μB on Pt)", "energy_meV_per_magnetic_atom": 32}]}, "structure": {"cell": {"a": 8.588}, "sites": [["Ba", "8c", 0.25, 0.25, 0.25], ["La", "4a", 0, 0, 0], ["Pt", "4b", 0.5, 0.5, 0.5], ["O", "24e", 0.2703, 0, 0]], "relaxed_in": "r²SCAN", "starting_structure": "a calculated one from the Open Quantum Materials Database"}, "ground_state": {"method": "r²SCAN", "program": "dft", "energy_above_hull_meV_per_atom": 0}, "notes_on_the_results": {"notes": ["By their coarse meshes of k-points, the list's energies can be several meV off.", "The polarisation is averaged over about 0.1 eV, and is negative since it favours the minority spin.", "This is the lowest state found from nine collinear starts. The list's distances and energies, per Pt, are from rougher runs with fewer k-points, on the structure relaxed from parallel spins. With the full k-points, and relaxed only where that promised a gain, the best other state of short period lies 23 meV per Pt higher. An order that turns over less often, as with two layers up and two down, lies closer to parallel spins, at +13.7 meV per Pt with the full k-points, but isn't counted as the best other state. The list leaves out the state without moments, which lies at +37.", "The Pt ions lie on a symmetry axis and, by a rough count from the net moment, may have their d level partly filled. Uniform strains that split it led to no clearly lower state, but no run started from a Jahn–Teller distortion that alternates from ion to ion. So r²SCAN could have missed a gap that needs such a distortion, or an order of the orbitals or charges.", "It is a half-metal, with its gap in the majority spin."]}}